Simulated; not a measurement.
{"material": "amorphous Co₆₀P₂₀Zr₁₅B₅", "nominal_atomic_percent": {"B": 5.0, "Co": 60.0, "P": 20.0, "Zr": 15.0}, "how_its_cells_were_made": "The learned potential PET-OMat-S 1.0 cooled 4 melts of about 100 atoms (starting temperature 3300 to 3400 K) at 90 to 93 K/ps, with its pressure corrected to DFT's, to 45% of their starting temperature, and then to 300 K in a few ps. VASP, in r²SCAN at one k-point, with collinear spin from a ferromagnetic start, then relaxed each glass's atoms and volume at 0 K. So fast a quench leaves more disorder than a real glass has, and the composition may really crystallise or unmix.", "cell": "Number 2 of 4. One cell's values scatter about the glass's.", "atoms_in_the_cell": {"B": 5, "Co": 61, "P": 20, "Zr": 15}, "structure": {"method": "A learned potential's quench, relaxed in r²SCAN by VASP.", "cubic_cell_side_angstrom": 10.723, "positions_angstrom": {"B": [[4.66, 8.34, 6.51], [7.93, 0.76, 3.23], [9.62, 1.16, 10.59], [7.57, 8.76, 9.23], [4.12, 7.73, 3.21]], "Co": [[1.8, 8.32, 10.59], [1.78, 5.23, 7.88], [6.27, 1.71, 2.97], [2.85, 6.36, 0.65], [1.57, 10.02, 1.88], [8.45, 8.31, 7.45], [6.18, 3.74, 8.8], [8.95, 10.36, 9.18], [8.44, 0.95, 7.14], [10.7, 10.22, 0.13], [3.63, 8.96, 8.1], [1.55, 7.78, 7.18], [6.25, 5.42, 0.02], [7.94, 1.7, 9.45], [5.07, 6.66, 1.88], [8.21, 0.7, 1.21], [1.74, 3.4, 3.21], [9.26, 0.99, 4.79], [3.92, 5.11, 9.31], [10.13, 5.2, 9.23], [9.38, 3.1, 0.18], [1.4, 10.05, 8.8], [6.12, 7.56, 7.54], [3.44, 9.76, 3.51], [10.43, 2.09, 6.57], [8.67, 2.61, 2.85], [8.56, 7.61, 2.67], [6.35, 2.14, 7.17], [7.01, 5.56, 2.66], [1.1, 8.85, 4.64], [3.91, 0.65, 8.71], [3.59, 2.91, 1.44], [3.36, 7.99, 5.04], [5.84, 8.96, 5.1], [9.33, 7.99, 5.06], [8.41, 8.84, 0.47], [0.86, 5.67, 2.3], [10.51, 3.03, 4.49], [8.83, 3.24, 7.98], [10.34, 4.65, 6.49], [3.18, 5.68, 3.07], [4.15, 2.86, 10.01], [1.89, 1.0, 7.13], [8.15, 3.05, 5.64], [1.73, 3.31, 6.03], [3.98, 4.18, 6.82], [6.89, 0.64, 5.17], [6.73, 10.35, 10.36], [3.71, 1.85, 3.58], [3.78, 6.65, 7.17], [5.43, 2.77, 5.13], [7.84, 6.83, 9.47], [10.71, 7.99, 1.34], [4.11, 0.03, 6.02], [0.14, 1.46, 9.06], [2.13, 1.14, 10.5], [0.02, 1.54, 1.64], [2.46, 2.87, 8.45], [3.8, 8.69, 1.35], [2.1, 7.8, 2.66], [4.98, 4.04, 2.94]], "P": [[8.04, 4.48, 9.65], [0.39, 3.52, 8.24], [2.63, 7.02, 8.99], [0.74, 6.28, 0.11], [2.15, 1.42, 2.04], [5.79, 1.51, 9.55], [4.34, 4.81, 0.79], [3.47, 3.92, 4.6], [7.35, 7.29, 4.41], [7.05, 7.19, 1.04], [3.92, 2.01, 6.94], [10.67, 7.34, 3.43], [6.97, 3.71, 3.81], [7.99, 9.61, 5.72], [2.24, 9.68, 6.38], [5.09, 0.27, 4.07], [3.25, 9.84, 10.18], [10.45, 3.75, 2.21], [10.31, 6.96, 6.76], [5.48, 5.54, 7.87]], "Zr": [[5.18, 7.87, 9.98], [1.68, 5.9, 5.21], [4.57, 0.54, 1.17], [9.12, 5.7, 0.99], [9.16, 5.25, 4.18], [6.68, 3.1, 0.88], [1.41, 0.84, 4.55], [1.48, 3.78, 0.11], [10.2, 7.98, 9.3], [5.21, 6.01, 4.96], [6.48, 9.31, 2.51], [8.01, 5.69, 7.13], [9.8, 9.92, 2.92], [10.41, 9.99, 6.75], [6.23, 10.17, 7.72]]}}, "density": {"method": "The volume that VASP's r²SCAN gave after the learned potential's quench.", "known_error": "Against 31 measured amorphous metals it was 3% high on average, and its root-mean-square error in a change was 9%.", "g_per_cm3": 7.59}}